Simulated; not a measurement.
{"formula": "LiTl2AsS4", "space_group": "Fddd", "property": "one free layer's structure and bands, and the energy to peel it off the crystal", "method": {"name": "r²SCAN+rVV10, with HSE06 for the gap that is marked so", "program": "dft", "known_error": "In our tests its exfoliation energies lay within the wide scatter of measurements for three crystals and 35% under the one measurement for a fourth, the gaps of 11 monolayers were on average a fifth narrower than tunnelling spectra give on a substrate (which itself narrows them), and the ionisation energies of three dichalcogenides were within 0.15 eV of the usual values on a substrate, so that with the narrow gaps their affinities came out 0.4 to 0.6 eV too large, while wide-gap BN's ionisation energy was 1.5 eV too small. Those tests were all without HSE06."}, "notes": ["Here k is in the reciprocal vectors of the layer's cell.", "The layer's other figures leave out spin–orbit coupling.", "The shortest contact between the crystal's layers is S–S.", "The layer was relaxed with about 14 Å of vacuum between its images, keeping its symmetry, and wasn't tested for distortions or unstable vibrations. Its cell is converged to about 0.3% by its stress, with any steps made between relaxations in fixed cells.", "The space group and the ground state are the bulk crystal's, as are the sizes of the errors in the later notes, though their warnings about the method hold for the layer too.", "The remaining notes are on the crystal's structure and ground state.", "The gap in r²SCAN+rVV10 is typically 20 to 30% too narrow, by our tests."], "caution": "Some of these results are doubtful; see the notes after them.", "structure": {"free_layer": {"layer_group_in_its_standard_setting": "c222", "cell": {"a": 5.946, "b": 6.83, "gamma": 115.81}, "columns": ["element", "x", "y", "height_Å"], "atoms": [["Li", 0.0, 0.0, 0.0], ["Tl", 0.5, 0.5, -1.317], ["Tl", 0.0, 0.5, 1.317], ["As", 0.5, 0.0, 0.0], ["S", 0.18, 0.7921, -1.197], ["S", 0.82, 0.2079, -1.197], ["S", 0.3879, 0.2079, 1.197], ["S", 0.6121, 0.7921, 1.197]], "relaxed_in": "r²SCAN+rVV10"}, "bulk_crystal": {"origin_choice": 2, "cell": {"a": 5.845, "b": 12.306, "c": 23.065}, "sites": [["Li", "8a", 0.125, 0.125, 0.125], ["Tl", "16g", 0.125, 0.125, 0.3115], ["As", "8b", 0.125, 0.125, 0.625], ["S", "32h", 0.0937, 0.2705, 0.8233]], "relaxed_in": "r²SCAN+rVV10", "starting_structure": "a calculated one from the Alexandria database"}}, "values": {"exfoliation_energy_meV_per_Å2": 15.3, "exfoliation_energy_meV_per_atom": 69, "exfoliation_energy_from_a_better_stacking_meV_per_Å2": 24.7, "layer_band_gap_eV": 2.38, "layer_gap_is_direct": null, "layer_least_direct_gap_eV": 2.47, "layer_least_direct_gap_at": "a point near k = (0.33, −0.17)", "layer_band_gap_hse06_eV": 3.05, "layer_band_gap_with_spin_orbit_eV": 2.31, "layer_ionisation_energy_eV": 5.99, "layer_electron_affinity_eV": 3.61, "layer_magnetic_order": "none", "layer_thickness_between_outermost_nuclei_Å": 2.63, "layer_strain_when_freed_percent": {"least": -0.1, "greatest": 1.7}, "layer_spacing_in_the_crystal_Å": 5.77, "shortest_contact_between_layers_Å": 3.59}, "ground_state": {"method": "r²SCAN+rVV10", "program": "dft", "energy_above_hull_meV_per_atom": 71, "magnetic_order": "none"}, "notes_on_the_results": {"notes": ["By an estimate from runs of rigid layers, the crystal would gain 9.4 meV/Å² by sliding its layers to another stacking.", "The layer's gap comes out indirect, with its valence top at Γ and its conduction bottom at a point near k = (0.3, −0.15), but by under 0.1 eV, too little for the method to settle.", "In HSE06, by the DFT code, at the same positions and without spin–orbit coupling, the layer's gap is 3.05 eV, direct or nearly so. The crystal's gap in HSE06 is 2.45 eV.", "In the DFT code's r²SCAN+rVV10, the layer's gap is 2.31 eV with spin–orbit coupling and 2.38 eV without."]}, "run_times": {"this_property": ["r²SCAN+rVV10 single point, 14 runs: from 10 s (8 atoms, 12 k-points) to 40 s (16 atoms, 48 k-points) on 4 vCPUs (Intel Xeon), summing to 6.4 min.", "r²SCAN+rVV10 single point, 34 runs (16 atoms, 48 k-points): 7 to 24 s each on 16 vCPUs (Intel Xeon), summing to 6.1 min.", "r²SCAN+rVV10 relaxation in a fixed cell, 4 runs (8 atoms, 16 k-points, cell with vacuum): from 23 s (4 steps) to 29 s (5 steps) on 4 vCPUs (Intel Xeon), summing to 1.7 min.", "r²SCAN+rVV10 single point with band energies, 2 runs (8 atoms, 16 k-points, bands at 29 k-points, cell with vacuum): 8 to 9 s each on 16 vCPUs (Intel Xeon).", "r²SCAN+rVV10 single point with band energies, 4 runs (8 atoms, 16 k-points, cell with vacuum): from 17 s (bands at 15 k-points) to 31 s (bands at 27 k-points) on 4 vCPUs (Intel Xeon), summing to 1.7 min.", "HSE06 single point with band energies (8 atoms, 24 k-points, bands at 4 k-points, cell with vacuum): 36 s on 32 vCPUs (Intel Xeon).", "HSE06 single point with band energies (16 atoms, 30 k-points, bands at 5 k-points): 39 s on 16 vCPUs (Intel Xeon).", "r²SCAN+rVV10+SOC single point with band energies (8 atoms, 12 k-points, bands at 13 k-points): 18 s on 16 vCPUs (Intel Xeon).", "Together these used 2.9 vCPU-hours."]}}